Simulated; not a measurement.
{"formula": "NaNi2RuO6", "space_group": "R3", "property": "effective masses", "method": {"name": "r²SCAN+U without spin–orbit coupling or phonons, as the bare bands' conductivity masses, averaged over each edge's carriers at 300 K", "program": "The DFT code and BoltzTraP2 26.3.1"}, "notes": ["A carrier's mass is the harmonic mean over directions.", "The distance to the next band is the least at one k-point, among the states within 0.1 eV of the edge.", "A density-of-states mass is that of one band with both spins which would hold as many carriers.", "The moments are held in their order, which a real crystal may have lost at 300 K. Another order, even of nearly the same energy, can halve or double a heavy mass.", "These masses can depend strongly on the U, and with the same U two codes differed by a quarter in one of our tests. Real carriers in such a crystal may hop as small polarons, which are left out.", "Coordinates of k are in the reciprocal axes of the conventional cell.", "The remaining notes are on the crystal's structure and ground state.", "r²SCAN+U can choose the wrong magnetic order, or give one to a crystal that really has none."], "caution": "Some of these results are doubtful; see the notes after them.", "structure": {"cell": {"a": 5.029, "c": 14.069}, "sites": [["Na", "3a", 0, 0, 0], ["Ni", "3a", 0, 0, 0.2038], ["Ni", "3a", 0, 0, 0.7228], ["Ru", "3a", 0, 0, 0.522], ["O", "9b", -0.0014, 0.3112, 0.1246], ["O", "9b", 0.072, 0.7305, 0.2755]], "relaxed_in": "r²SCAN+U (U = 2.4 eV on Ni)", "starting_structure": "a calculated one from the Alexandria database"}, "values": {"electron_mass_mₑ": 4.4, "electron_masses_by_direction_mₑ": {"in the ab plane": 3.9, "along c": 5.9}, "electron_density_of_states_mass_mₑ": 6.7, "effective_density_of_conduction_states_at_300_K_per_cm3": 4.3e+20, "conduction_bottom_at": "zone-boundary point k = (0, 0.5, 1)", "distance_to_the_next_conduction_band_of_its_spin_eV": 0.14, "distance_to_the_conduction_bottom_of_the_other_spin_eV": 0.7, "hole_mass_mₑ": 9.2, "hole_masses_by_direction_mₑ": {"in the ab plane": 8.2, "along c": 12}, "hole_density_of_states_mass_mₑ": 16, "effective_density_of_valence_states_at_300_K_per_cm3": 1.6e+21, "valence_top_at": "near k = (0.38, 0.05, 0.4)", "distance_to_the_next_valence_band_of_its_spin_eV": 0.03, "distance_to_the_valence_top_of_the_other_spin_eV": 0.37}, "ground_state": {"method": "r²SCAN+U", "program": "dft", "energy_above_hull_meV_per_atom": 102, "magnetic_order": "ferrimagnetic"}, "notes_on_the_results": {"notes": ["HSE06 puts the valence top at zone-boundary point k = (0, 0.5, 1), so the holes' masses may differ from these.", "The gap of these bands, 0.74 eV, is well under HSE06's, 1.95, but HSE06 can overstate the gaps of such compounds, so either may be the nearer.", "The remaining notes are on the crystal's structure and ground state.", "Against the structure on which the magnetic orders were first compared, the lowest one's relaxation strains the crystal by up to 1.1% and shifts atoms by up to 0.10 Å.", "The crystal has moments on Ru, which has no U, and in our tests on such compounds the gap in r²SCAN+U was typically a third of HSE06's.", "The ground state leaves out spin–orbit coupling, which is strong on Ru, and can change or remove the moments, and with them the order and any gap."], "on_the_method": {"known_error": "We have no test on magnets or on bands as narrow as its electrons' and holes', whose masses depend strongly on the functional and the U, and whose real carriers often hop as small polarons."}}, "run_times": {"this_property": ["r²SCAN+U single point with band energies, 6 runs (10 atoms, 432 k-points, spin-polarised): from 16 s (bands at 1 k-point) to 69 s (bands at 320 k-points) on 16 vCPUs (Intel Xeon), summing to 3.5 min.", "BoltzTraP2, band interpolation and Boltzmann transport (10 atoms, 7 bands, 610 irreducible k-points): 10 s on 4 vCPUs (AMD EPYC).", "Together these used 57 vCPU-minutes."]}}